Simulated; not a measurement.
{"formula": "Zr2TeSe2", "space_group": "Immm", "property": "orbital make-up of the electronic states", "method": {"name": "r²SCAN+rVV10, with Löwdin's projections of the states", "program": "our DFT code", "known_error": "In our tests on 61 crystals, our DFT code and VASP agreed within 0.05 eV on a centre and 1 point on a share nine times in ten, but another choice of orbitals often changes a share by 10 to 60% of itself, and typically moves a centre by 0.1 eV, or by 0.3 for an early metal's d and 0.7 for a metal's p."}, "notes": ["Our DFT code projects the states on free atoms' orbitals, made orthogonal by Löwdin's method, and our own script averages over energy, so counts and shares are approximate.", "A shell's centre is the mean energy of the middle 80% of its filled states, over all its element's atoms, and its marks are the means around their 10% and 90% points. Its count includes its share of the bonds, so a formally empty shell has one too.", "Energies are from the Fermi level, and states are counted down to −17 eV. A shell may have gaps between its marks, so its centre is a mean and needn't be a level. Weight in a distant band can pull a mark far out, and the centre too.", "Densities of states are of both spins, and are converged to about 5%, except beside narrow peaks and in dips. Those at the Fermi level are averaged over about 0.1 eV, so beside a steep edge they take in its tail.", "The rest of the states lies in shells that aren't named, such as most elements' outer s, or in no orbital, as between the atoms. Most metals' empty p shells aren't projected on, so their neighbours' counts and shares take in part of that weight.", "These states are calculated without spin–orbit coupling, which would split Se 4p and Te 5p."], "values": {"filled_shells": {"Zr 4d": {"electrons_per_atom": 3.0, "centre_eV": -3.38, "lower_mark_eV": null, "upper_mark_eV": -0.3}, "Te 5s": {"electrons_per_atom": 1.7, "centre_eV": -11.88, "lower_mark_eV": -12.1, "upper_mark_eV": -10.8}, "Te 5p": {"electrons_per_atom": 4.5, "centre_eV": -3.33, "lower_mark_eV": -5.4, "upper_mark_eV": -1.5}, "Se 4p": {"electrons_per_atom": 4.5, "centre_eV": -4.39, "lower_mark_eV": -5.8, "upper_mark_eV": -2.7}}, "states_at_the_fermi_level_per_eV_per_atom": 0.5, "mean_states_per_eV_per_atom_in_ranges_from_the_fermi_level": {"−1.5 to 0 eV": 0.28, "−0.3 to 0 eV": 0.5, "0 to 0.3 eV": 0.63, "0 to 1.5 eV": 0.72}, "shares_at_the_fermi_level_percent": {"Zr 4d": 74, "Te 5p": 12, "Se 4p": 9, "the rest": 4}, "states_at_the_fermi_level_per_eV_per_atom_of_its_element": {"Zr 4d": 0.94, "Te 5s": 0.004, "Te 5p": 0.29, "Se 4p": 0.12}}, "structure": {"cell": {"a": 3.855, "b": 5.317, "c": 12.122}, "sites": [["Zr", "4i", 0, 0, 0.1811], ["Te", "2b", 0, 0.5, 0.5], ["Se", "4j", 0.5, 0, 0.3398]], "relaxed_in": "r²SCAN+rVV10", "starting_structure": "a calculated one from the Alexandria database"}, "ground_state": {"method": "r²SCAN+rVV10", "program": "our DFT code", "energy_above_hull_meV_per_atom": 99, "magnetic_order": "none"}, "notes_on_the_results": {"notes": ["Part of Zr 4d lies far down, among the s bands, which pull its lower mark down to −8.6 eV, so that isn't given as a value.", "Within 1.5 eV of the Fermi level the density of states, per eV and atom and averaged over about 0.1 eV, is highest (1.00) at the upper end of that range. Within 1.5 eV of the Fermi level it is lowest (0.094) at −1.25 eV."]}, "run_times": {"this_property": ["Our DFT code, r²SCAN+rVV10 single point with density of states (5 atoms, 10×10×10 k-mesh, 18×18×18 k-mesh for the density of states): 23 s on 16 vCPUs (AMD EPYC)."]}}